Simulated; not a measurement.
{"formula": "CsKC4N6", "space_group": "C2/c", "property": "relaxed structure and formation energy", "method": {"name": "r²SCAN", "program": "dft", "known_error": "On compounds other than oxides and halides in our tests, it missed measured formation enthalpies by 0.06 eV per atom and volumes by 1.6% on average. Its competing phases and elements may have used any of our builds. Put on one zero, their energies agreed within 0.13 meV per atom in nine of ten, but about one magnetic run in fifty ended in another state."}, "notes": ["A learned potential took the relaxation's first steps, and DFT finished it. No distortion of lower symmetry was looked for, except any that an order of spins or orbitals brings, so the crystal may be unstable against one.", "The hull is built from a list of measured and predicted phases of these elements, in the same method. Most of those were relaxed by a learned potential and then loosely by DFT, which in a few left the potential's cell as it was.", "A label such as C1 counts that element's sites, in the structure's order.", "The formation energy is relative to bcc Cs, bcc K, graphite and N₂ molecules.", "Our list of phases has no other structure of this formula, so none was compared.", "The gap in r²SCAN is typically 20 to 30% too narrow, by our tests."], "structure": {"cell": {"a": 13.958, "b": 9.933, "c": 14.553, "beta": 117.99}, "sites": [["Cs", "8f", 0.1869, 0.0685, 0.4159], ["K", "8f", 0.0459, 0.2496, 0.6319], ["C", "8f", 0.0169, 0.4015, 0.1092], ["C", "8f", 0.1114, 0.0959, 0.1231], ["C", "8f", 0.1735, 0.3905, 0.2617], ["C", "8f", 0.2458, 0.3024, 0.8855], ["N", "8f", 0.0637, 0.0372, 0.1587], ["N", "8f", 0.0636, 0.3615, 0.4598], ["N", "8f", 0.1043, 0.4571, 0.181], ["N", "8f", 0.1534, 0.1611, 0.0736], ["N", "8f", 0.1569, 0.2642, 0.8577], ["N", "8f", 0.2419, 0.3401, 0.3366]], "relaxed_in": "r²SCAN", "before_relaxation": {"source": "a calculated one from the Materials Cloud three-dimensional crystals database, as copied in the data set Massive Atomic Diversity", "space_group": "C2/c", "cell": {"a": 13.888, "b": 9.862, "c": 14.531, "beta": 118.24}, "sites": [["Cs", "8f", 0.183, 0.074, 0.4161], ["K", "8f", 0.048, 0.2458, 0.6346], ["C", "8f", 0.0107, 0.4002, 0.1064], ["C", "8f", 0.1127, 0.0973, 0.1248], ["C", "8f", 0.1688, 0.3917, 0.2623], ["C", "8f", 0.2448, 0.2971, 0.8862], ["N", "8f", 0.0645, 0.0394, 0.1614], ["N", "8f", 0.0685, 0.3592, 0.4664], ["N", "8f", 0.0952, 0.4567, 0.1824], ["N", "8f", 0.1553, 0.1607, 0.0747], ["N", "8f", 0.156, 0.2543, 0.8592], ["N", "8f", 0.2406, 0.3423, 0.3376]]}}, "values": {"formation_energy_eV_per_atom": -0.129, "energy_above_hull_meV_per_atom": 124, "cohesive_energy_eV_per_atom": 5.19, "band_gap_eV": 4.81, "gap_is_direct": true, "least_direct_gap_eV": 4.81, "density_g_per_cm3": 2.27, "volume_Å3_per_atom": 18.56, "magnetic_order": "none", "dimensions_of_bonding": 3, "is_polar": false, "nearest_neighbours_Å": {"C–N": 1.17, "K–N": 2.85, "Cs–N": 3.15}, "neighbours": {"Cs": "9 N at 3.15 to 3.95 Å [1 more N at 4.24 Å]", "K": "7 N at 2.85 to 3.11 Å", "C1, C2, C3 and C4": "2 N at 1.17 to 1.30 Å (173 to 174° apart)", "N1 and N6": "1 C at 1.17 Å, 1 K at 2.87 to 2.92 Å and 2 Cs at 3.15 to 3.38 Å", "N2": "1 C at 1.17 Å, 1 K at 2.85 Å and 2 Cs at 3.16 and 3.59 Å", "N3": "2 C at 1.30 Å (122° apart), 1 K at 3.02 Å and 1 Cs at 3.95 Å", "N4": "2 C at 1.30 Å (124° apart), 1 K at 3.11 Å and 1 Cs at 3.42 Å", "N5": "1 C at 1.17 Å, 2 K at 2.91 Å and 1 Cs at 3.39 Å"}, "shortest_distances_of_other_pairs_Å": {"K–C": 3.47, "Cs–C": 3.7}, "lowest_mixture_of_other_formulas": [{"formula": "CsC2N3", "space_group": "P1", "share_of_atoms": 0.5, "formation_energy_eV_per_atom": -0.25, "structure_is_from": "our own calculations"}, {"formula": "KC2N3", "space_group": "P2_1/c", "share_of_atoms": 0.5, "formation_energy_eV_per_atom": -0.256, "structure_is_from": "the Materials Project"}], "energy_above_that_mixture_meV_per_atom": 124}, "notes_on_the_results": {"notes": ["No moments survive from a start with parallel spins.", "The band gap is direct, at Γ. The valence bands are as high at a point near k = (0.55, 0, −0.13), to within 0.01 eV. Here k is in the reciprocal axes of the conventional cell."]}, "run_times": {"relaxation_and_ground_state": ["The learned potential PET-MAD, first guess at the structure, which DFT may not use (48 atoms): 27 s on 4 vCPUs (AMD EPYC).", "r²SCAN single point, 2 runs (48 atoms): 15 s (50 k-points) and 16 s (15 k-points, spin-polarised) on 16 vCPUs (AMD EPYC).", "r²SCAN relaxation (48 atoms, 15 k-points, 6 steps): 18 s on 16 vCPUs (AMD EPYC).", "r²SCAN single point with band energies, 2 runs (48 atoms, 15 k-points): 16 s (bands at 15 k-points) and 35 s (bands at 57 k-points) on 16 vCPUs (AMD EPYC).", "Together these used 28 vCPU-minutes."]}}